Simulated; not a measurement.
{"formula": "Sr3Se2I2", "space_group": "C2/m", "property": "band gap", "method": {"name": "HSE06, without phonons or spin–orbit coupling, but for the values that name the coupling", "program": "dft", "known_error": "In our tests on 150 semiconductors to which it gave 1 to 4 eV, HSE06 missed the measured gap by 0.3 eV on average, and was up to about 1 eV too narrow in ionic ones."}, "notes": ["The change that spin–orbit coupling makes to the gap is from HSE06 made self-consistent with it.", "In our tests on 16 gaps under 4 eV, HSE06 with the coupling was 0.2 eV narrower than measured on average, and it can be 1 eV narrower in an ionic crystal.", "Coordinates of k are in the reciprocal axes of the conventional cell."], "structure": {"cell": {"a": 14.841, "b": 4.422, "c": 8.124, "beta": 98.16}, "sites": [["Sr", "2a", 0, 0, 0], ["Sr", "4i", 0.2373, 0, 0.7697], ["Se", "4i", 0.3713, 0, 0.0935], ["I", "4i", 0.1249, 0, 0.3813]], "relaxed_in": "r²SCAN+rVV10", "starting_structure": "a calculated one from the Alexandria database"}, "values": {"band_gap_eV": 3.62, "gap_type": "indirect", "valence_top_at": "Γ", "conduction_bottom_at": "zone-boundary point k = (1, 0, 0)", "least_direct_gap_eV": 3.87, "least_direct_gap_at": "zone-boundary point k = (1, 0, 0)", "band_gap_with_spin_orbit_eV": 3.48, "least_direct_gap_with_spin_orbit_eV": 3.8}, "ground_state": {"method": "r²SCAN+rVV10", "program": "dft", "energy_above_hull_meV_per_atom": 61, "band_gap_eV": 3.11, "band_gap_with_spin_orbit_eV": 2.99, "magnetic_order": "none"}, "run_times": {"this_property": ["HSE06 single point with band energies (7 atoms, 30 k-points, bands at 6 k-points): 10 s on 16 vCPUs (AMD EPYC).", "HSE06 single point (7 atoms, 16 k-points): 10 s on 16 vCPUs (Intel Xeon).", "HSE06+SOC single point (7 atoms, 16 k-points): 58 s on 16 vCPUs (Intel Xeon).", "Together these used 21 vCPU-minutes."]}}